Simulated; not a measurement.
{"formula": "C3H6KO7P", "space_group": "P2_12_12_1", "property": "surface energy and band edges", "of": {"face": "(1 0 1)", "termination": "H (out of KH), with H (out of HC) at 0.66 Å, HO2 (out of KHO3) at 0.91 Å, KO (out of KHO3) at 1.28 Å, O at 1.43 Å, C (out of HC) at 1.60 Å, P at 1.74 Å, C at 1.91 Å, H at 2.01 Å, K (out of KH) at 2.18 Å and H at 2.41 Å beneath it as cut"}, "method": {"name": "r²SCAN+rVV10 on a slab, with HSE06 for the band edges that are marked so", "program": "dft", "known_error": "In our tests on ten faces, ionisation energies were on average 0.4 eV off in HSE06 and 0.8 in r²SCAN, and up to 1.1 and 1.7 too low (MgO), and seven faces' affinities 0.3 and 0.4 eV off on average, and up to 0.9 and 1.2; the surface energy is untested."}, "notes": ["The band edges are the crystal's own, and leave out the face's states in the gap.", "The cut isn't flat, but goes round some atoms.", "The cut breaks 11.7 K–O (2.67 to 3.26 Å) bonds per nm², besides 1.7 H···O (1.53 Å) hydrogen bonds, for the two new faces together.", "The slab is bare and stoichiometric. A learned potential (PET-OMat) chose its cut and starting positions, from which r²SCAN+rVV10 relaxed it, with its middle held. A reconstruction may have been missed.", "The remaining notes are on the crystal's structure and ground state.", "The gap in r²SCAN+rVV10 is typically 20 to 30% too narrow, by our tests."], "structure": {"cell": {"a": 7.17, "b": 7.425, "c": 14.395}, "sites": [["K", "4a", 0.1004, 0.0029, 0.1837], ["H", "4a", 0.0652, 0.7125, 0.7018], ["H", "4a", 0.06, 0.5209, 0.9875], ["H", "4a", 0.1033, 0.0937, 0.3818], ["H", "4a", 0.1303, 0.7781, 0.5533], ["H", "4a", 0.1449, 0.8371, 0.9648], ["H", "4a", 0.2148, 0.4306, 0.5349], ["C", "4a", 0.0755, 0.7171, 0.8355], ["C", "4a", 0.2061, 0.7348, 0.9189], ["C", "4a", 0.2032, 0.5583, 0.9713], ["P", "4a", 0.2345, 0.2185, 0.9177], ["O", "4a", 0.0308, 0.1911, 0.8938], ["O", "4a", 0.0903, 0.1865, 0.6544], ["O", "4a", 0.1082, 0.2243, 0.395], ["O", "4a", 0.1266, 0.8753, 0.3573], ["O", "4a", 0.1581, 0.7332, 0.7542], ["O", "4a", 0.2114, 0.5733, 0.411], ["O", "4a", 0.2471, 0.831, 0.5238]], "relaxed_in": "r²SCAN+rVV10", "starting_structure": "a measured one from the Crystallography Open Database", "slab": {"atoms": 216, "thickness_A": 19.3, "surface_cell": {"a": 7.42, "b": 16.08, "gamma": 90.0}}}, "values": {"surface_energy_J_per_m2": 0.35, "ionisation_energy_eV": 5.72, "electron_affinity_eV": 0.4, "ionisation_energy_hse06_eV": 6.6, "electron_affinity_hse06_eV": -0.11, "filled_surface_states_above_valence_top_eV": 0.17, "tensile_surface_stress_averaged_over_directions_N_per_m": -0.2, "outer_atoms_move_out_from_slab_middle_A": {"H": 0.06}}, "ground_state": {"method": "r²SCAN+rVV10", "program": "dft", "energy_above_hull_meV_per_atom": 125, "magnetic_order": "none"}, "run_times": {"this_property": ["The learned potential PET-OMat, first guess at the structure, which DFT may not use (72 atoms): 42 s on 4 vCPUs (AMD EPYC).", "The learned potential PET-OMat, screening and relaxations of candidate slabs, 6 runs: from 8 s (at most 128 atoms) to 25 min (at most 200 atoms, 5 faces) on 16 vCPUs (AMD EPYC), summing to 51 min.", "r²SCAN+rVV10 relaxation in a fixed cell, 6 runs (cell with vacuum): from 42 s (72 atoms, 9 k-points, 10 steps) to 3.2 min (216 atoms, 6 k-points, 11 steps) on 16 vCPUs, summing to 11 min.", "r²SCAN+rVV10 single point, 12 runs: from 13 s (72 atoms, 18 k-points) to 4.0 min (216 atoms, 6 k-points, cell with vacuum) on 16 vCPUs, summing to 14 min.", "r²SCAN+rVV10 single point with band energies, 4 runs: from 6 s (72 atoms, 8 k-points, bands at 1 k-point) to 2.5 min (216 atoms, 6 k-points, bands at 14 k-points, cell with vacuum) on 16 vCPUs, summing to 7.1 min.", "HSE06 single point with band energies (72 atoms, 8 k-points, bands at 1 k-point): 73 s on 32 vCPUs (Intel Xeon).", "HSE06 single point, 3 runs (cell with vacuum): from 2.0 min (72 atoms, 4 k-points) to 5.7 min (144 atoms, 2 k-points) on 16 vCPUs (Intel Xeon), summing to 12 min.", "Together these used 26 vCPU-hours.", "These runs were for 3 cuts of its faces together."]}}